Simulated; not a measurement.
{"formula": "Sc1.875Al0.125O3", "space_group": "Ia-3", "property": "random alloy", "of": {"alloy": "(Sc1-xAlx)2O3", "x": 0.062}, "method": {"name": "r²SCAN on a special quasirandom cell of 120 atoms, at 0 K and without the entropy of mixing; the gap is HSE06's without spin–orbit coupling, self-consistent on one k-point, plus what a dense mesh adds in the end members, and with degenerate band edges averaged", "program": "The DFT code, and icet 4.0 for the arrangement", "known_error": "In our tests on crystals other than halides to which it gave 4 to 6 eV, HSE06 missed 14 measured band gaps by 0.4 eV on average, nearly always too narrow, and 28 edges of absorption by as much, either way."}, "notes": ["In our tests two codes' mixing energies differed by up to 1.3 meV per atom, which here would be 0.06 eV in the interaction parameter.", "The cell holds only 3 Al atoms, so it is a rough stand-in for a random alloy.", "The distances are means over each shared site's 6 nearest atoms in the structure that is given, and leave out any bond that the cell has formed since.", "Al could take 2 kinds of site, and which it prefers wasn't sought.", "The formation energy is relative to hcp Sc (ferromagnetic in r²SCAN, unlike the real metal; the moments lower that metal by about 40 meV per Sc atom), fcc Al and O₂ molecules."], "caution": "Some of these results are doubtful; see the notes after them.", "values": {"band_gap_eV": 5.72, "band_gap_with_spin_orbit_eV": 5.71, "gap_type": null, "valence_top_at": "Γ", "conduction_bottom_at": "Γ", "bowing_at_this_x_eV": null, "end_members_gaps_in_this_structure_eV": {"Sc2O3": 5.69, "Al2O3": 7.32}, "mixing_energy_meV_per_atom": 15.7, "interaction_parameter_eV_per_shared_site": 0.67, "formation_energy_eV_per_atom": -3.805, "density_g_per_cm3": 3.85, "volume_Å3_per_atom": 11.69, "volume_above_vegards_law_percent": 0.1, "mean_lengths_of_the_given_structures_bonds_Å": {"Sc–O": 2.12, "Al–O": 1.98}}, "structure": {"cell": {"a": 9.779}, "sites": [[{"Sc": 0.938, "Al": 0.062}, "8a", 0, 0, 0], [{"Sc": 0.938, "Al": 0.062}, "24d", 0.2858, 0, 0.25], ["O", "48e", 0.0952, 0.1414, 0.6311]], "relaxed_in": "r²SCAN", "starting_structure": "one between the relaxed Sc2O3 and Al2O3, both begun in the structure of Sc2O3, which is a measured one from the Crystallography Open Database"}, "ground_state": {"method": "r²SCAN", "program": "dft", "energy_above_hull_meV_per_atom": 18}, "notes_on_the_results": {"notes": ["The cell didn't keep the structure that is given, since the atoms of one kind of site moved 0.12 Å together, so its values are those of a distorted form.", "The direct and indirect gaps are too close to tell which is the smaller.", "The bowing has no value, since the cell left the end members' symmetry. Taken as they stand, the gaps would give 1.37 eV.", "The structure is the supercell's average, in Sc2O3's symmetry, and the atoms lie up to 0.20 Å from its sites. A learned potential took the relaxation's first steps, and DFT finished it."]}, "run_times": {"this_property": ["The learned potential PET-MAD, first guess at the structure, which DFT may not use, 2 runs (40 atoms): 12 to 23 s each on 4 vCPUs (AMD EPYC).", "r²SCAN single point (40 atoms, 3×3×3 k-mesh, spin-polarised): 23 s on 4 vCPUs (Intel Xeon).", "r²SCAN single point (40 atoms, 5×5×5 k-mesh): 6 s on 16 vCPUs (AMD EPYC).", "r²SCAN relaxation (40 atoms, 3×3×3 k-mesh, 5 steps): 5 s on 16 vCPUs (AMD EPYC).", "r²SCAN single point with band energies (40 atoms, 3×3×3 k-mesh, bands at 25 k-points): 7 s on 16 vCPUs (AMD EPYC).", "r²SCAN single point with band energies (40 atoms, 3×3×3 k-mesh, bands at 2 k-points): 16 s on 4 vCPUs (Intel Xeon).", "r²SCAN single point, 4 runs (40 atoms): from 16 s (3×3×3 k-mesh, spin-polarised) to 39 s (24 k-points) on 4 vCPUs (Intel Xeon), summing to 1.9 min.", "r²SCAN single point (40 atoms, 5×5×5 k-mesh): 8 s on 16 vCPUs (Intel Xeon).", "r²SCAN relaxation, 3 runs: from 5 s (40 atoms, 3×3×3 k-mesh, 2 steps) to 72 s (120 atoms, 2×2×2 k-mesh, 4 steps) on 16 vCPUs (Intel Xeon), summing to 85 s.", "r²SCAN relaxation (40 atoms, 3×3×3 k-mesh, 6 steps): 22 s on 4 vCPUs (Intel Xeon).", "r²SCAN single point with band energies, 4 runs: from 6 s (40 atoms, 3×3×3 k-mesh, bands at 19 k-points) to 2.0 min (120 atoms, 1 k-point, bands at 14 k-points) on 16 vCPUs (Intel Xeon), summing to 2.5 min.", "r²SCAN single point with band energies, 2 runs (40 atoms, 3 k-points, bands at 3 k-points): 18 to 25 s each on 4 vCPUs (Intel Xeon).", "The learned potential PET-MAD, relaxations of the shaken end members, with the choice of their supercell (120 atoms): 41 s on 4 vCPUs (AMD EPYC).", "HSE06 single point with band energies, 4 runs (40 atoms, bands at 3 k-points): from 38 s to 76 s (both of those: 3 k-points) on 16 vCPUs (Intel Xeon), summing to 3.5 min.", "icet and the learned potential PET-MAD, search for a special quasirandom structure, and its relaxation to start DFT from (120 atoms): 86 s on 4 vCPUs (AMD EPYC).", "r²SCAN+SOC single point with band energies, 2 runs (40 atoms, 3 k-points, bands at 3 k-points): 16 to 21 s each on 16 vCPUs (Intel Xeon).", "HSE06 single point with unfolded bands (120 atoms, 1 k-point, bands at 3 k-points): 29 min on 16 vCPUs (Intel Xeon).", "Together these used 11 vCPU-hours.", "Its runs, timed or not, include those on its pure end members."]}}